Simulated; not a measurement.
{"formula": "UWB4", "space_group": "Cmmm", "property": "Raman spectrum", "method": {"name": "harmonic modes at Γ, from force constants by displacements in r²SCAN", "program": "The DFT code, with our own scripts for the modes and their symmetries", "known_error": "In our tests on 8 metals, half of 23 measured Raman lines were met within 2.1%, but three were 13 to 15% off."}, "notes": ["Only a few kinds of bond are examined in naming a mode's motion, so it may also stretch others.", "The lines' areas aren't calculated.", "Scattering by magnons is left out.", "The k-points can move a metal's low modes far: in our tests a denser mesh raised one by half in one metal, and made a large imaginary one real in another.", "The vibrations are calculated without spin–orbit coupling, which can shift them with such heavy atoms.", "The remaining notes are on the crystal's structure and ground state.", "A partly filled 5f shell has several states in r²SCAN, and a calculation can end in one that is up to 0.1 eV per atom above the lowest, with another gap and another ranking of the magnetic orders. In our tests, r²SCAN's volumes for metals with moments on uranium ran from 4% too small to 7% too large.", "DFT can miss strong correlation in the 5f bands of uranium, so the real states at the Fermi level may be quite different.", "r²SCAN can give a metal moments that are too large, or that the real one lacks, and can choose the wrong order."], "caution": "Some of these results are doubtful; see the notes after them.", "values": {"lines_allowed_by_symmetry": 18, "strongest_line_cm-1": null, "strongest_line_percent_of_area": null, "strongest_line_efficiency_1e-9_per_cm_per_sr": null, "total_efficiency_1e-9_per_cm_per_sr": null, "lines": [{"frequency_cm-1": 122, "symmetry": "B1g", "kinetic_energy_and_motion": "U 56%, W 43%"}, {"frequency_cm-1": 135, "symmetry": "B3g", "kinetic_energy_and_motion": "U 100%"}, {"frequency_cm-1": 138, "symmetry": "Ag", "kinetic_energy_and_motion": "U 96%"}, {"frequency_cm-1": 154, "symmetry": "B1g", "kinetic_energy_and_motion": "W 56%, U 43%"}, {"frequency_cm-1": 169, "symmetry": "B2g", "kinetic_energy_and_motion": "W 98%"}, {"frequency_cm-1": 203, "symmetry": "Ag", "kinetic_energy_and_motion": "W 96%"}, {"frequency_cm-1": 508, "symmetry": "B1g", "kinetic_energy_and_motion": "B 100%"}, {"frequency_cm-1": 527, "symmetry": "B3g", "kinetic_energy_and_motion": "B 100%"}, {"frequency_cm-1": 535, "symmetry": "B2g", "kinetic_energy_and_motion": "B 99%"}, {"frequency_cm-1": 548, "symmetry": "B1g", "kinetic_energy_and_motion": "B 100%; stretches B–B"}, {"frequency_cm-1": 559, "symmetry": "B3g", "kinetic_energy_and_motion": "B 100%"}, {"frequency_cm-1": 574, "symmetry": "B2g", "kinetic_energy_and_motion": "B 99%"}, {"frequency_cm-1": 609, "symmetry": "Ag", "kinetic_energy_and_motion": "B 100%; stretches B–B"}, {"frequency_cm-1": 750, "symmetry": "B1g", "kinetic_energy_and_motion": "B 100%; stretches B–B"}, {"frequency_cm-1": 781, "symmetry": "Ag", "kinetic_energy_and_motion": "B 100%; stretches B–B"}, {"frequency_cm-1": 789, "symmetry": "Ag", "kinetic_energy_and_motion": "B 100%; stretches B–B"}, {"frequency_cm-1": 859, "symmetry": "Ag", "kinetic_energy_and_motion": "B 100%; stretches B–B"}, {"frequency_cm-1": 859, "symmetry": "B1g", "kinetic_energy_and_motion": "B 100%; stretches B–B"}], "optical_modes_by_where_symmetry_allows_them": {"Raman": "6Ag + 6B1g + 3B2g + 3B3g", "infrared": "4B1u + 5B2u + 5B3u", "neither Raman nor infrared": "Au"}}, "structure": {"cell": {"a": 7.361, "b": 9.427, "c": 3.66}, "sites": [["U", "4i", 0, 0.2001, 0], ["W", "4g", 0.3216, 0, 0], ["B", "4h", 0.1208, 0, 0.5], ["B", "4j", 0, 0.4065, 0.5], ["B", "8q", 0.2249, 0.3415, 0.5]], "relaxed_in": "r²SCAN", "starting_structure": "a calculated one from the Materials Project"}, "ground_state": {"method": "r²SCAN", "program": "dft", "energy_above_hull_meV_per_atom": 0, "magnetic_order": "antiferromagnetic"}, "notes_on_the_results": {"notes": ["In r²SCAN the crystal has no gap, so any laser would be in resonance.", "A separate calculation of its harmonic spectrum, by frozen waves, found no imaginary mode at its own wavevectors.", "The remaining notes are on the crystal's structure and ground state.", "The ground state's moments on uranium are the spins alone, without the orbital moments that spin–orbit coupling brings. The real moments on uranium, and their order, may be quite different, and in many such metals they vanish."]}, "run_times": {"this_property": ["r²SCAN finite-difference Γ-point phonons with their ground state (24 atoms, 392 k-points, spin-polarised): 69 min on 16 vCPUs (Intel Xeon)."]}}